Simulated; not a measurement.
{"property": "hyperfine couplings of a paramagnetic defect, as ESR and ENDOR would see them", "host": "wurtzite GaN", "formula": "GaN", "defect": "Ge on a site of Ga next to Li on a site of Ga", "symbol": "Ge_Ga–Li_Ga", "charge": 1, "spin_S": "1", "method": "Every coupling is calculated by DFT, and not measured, in the plane-wave PAW program VASP 6.6.1 (a patched build), with the tensors as in Szász, Hornos, Marsman and Gali (Phys. Rev. B 88, 075202). Each is under its method's name: the screened hybrid HSE06; DD-PBE0, an unscreened hybrid with a share of 1/ε∞ = 0.184 of exact exchange (with ε∞ from r²SCAN in our DFT code); the meta-GGA r²SCAN; or the GGA PBEsol. With less exact exchange a trapped carrier tends to spread further. The cell has 156 sites, on r²SCAN's lattice from our DFT code, with the Γ point alone, a cutoff of 435 eV and the PAW files Ga_d_GW, Ge_d_GW, Li_sv_GW and N. The starting structure and the spin came from an earlier search over sites, shapes and spins, in r²SCAN and HSE06 in our DFT code. HSE06 relaxed it at that spin, aiming at forces under 0.05 eV/Å. Each method was then made self-consistent at that one structure and spin, from HSE06's orbitals. To show the one k-point's error, which is probably smaller in the hybrids, PBEsol was also run on a 2×2×2 Monkhorst–Pack mesh. The contact term includes VASP's perturbative term for the core's polarisation at N, which VASP finds with a GGA's potential in every method. It leaves out the frozen core's polarisation at Ga and Ge. No zero-field splitting is given, since this method can't give one for spins on heavier atoms or on separate anions. The calculation is scalar-relativistic, with no spin–orbit coupling, and so has no g shift and no orbital term. It has no vibrations either. Nuclear spins, moments and abundances are from EasySpin's table, after Stone (IAEA INDC(NDS)-0658 and 0650).", "lab_check": "For nuclei other than transition-metal guests' own, the method passed its check against 73 measured couplings of 45 centres: HSE06's median error in a coupling's size was 7%, with 65 within 30%. DD-PBE0's was 7%, r²SCAN's 10% and PBEsol's 19%. HSE06's median error in 16 measured quadrupole couplings' sizes was 8%, and 58 of 71 centres had the point group of their source's model. Signs weren't checked, and many of the measured values were read from abstracts or from others' tables. Another 8 measured centres have no finished calculation.", "known_error": "In tests in HSE06 on a few centres, the largest coupling of the atom with the most spin changed by up to 7% in a cell twice as large (5 centres, in SiC, AlN, Si₃N₄ and HfO₂), by up to 3% with a higher cutoff and finer grids (9 centres), and by under 1% when relaxed further (10). In the first two of those tests, weaker couplings changed by up to 11% and 6%. All of those were at the Γ point. For five more centres in smaller cells of InGaZnO₄, In₂O₃ and ZnO, three of them at a mean-value point, the higher cutoff and finer grids changed none by over 4%. In narrower gaps the spin reaches further, and the errors are larger: for Se⁺ in Si, in PBEsol, 512 sites on a mesh changed the nearest Si's coupling by about 20%, and a weaker one by over a factor of two. Each PAW file was tested on a few small radicals or free ions, against all-electron X2C in PySCF in the same functional, with the coupling's operator by our own code. Each isotope below has VASP's error in a for the worst test with s-like spin, and for the worst with pure p or d spin, whose a comes from polarisation alone, where there was such a test. Those errors are percentages of the all-electron HSE06 value, and a positive one lies on the side away from zero. With p or d spin, much of r²SCAN's and PBEsol's difference from HSE06 in a is this error in the core's treatment, so b and the atoms' spins compare the functionals more fairly. The field gradients weren't tested in that way. Quadrupole couplings of B, Zn, Ga, Ge and In may be somewhat off. Searching 61 defects again, with three times the random moves, found a lower state at 7 of their 183 stable charges (4%).", "definitions": "Couplings are for H = S·A·I, with the state's whole spin S, and include the sign of the isotope's magnetic moment. The isotropic part a is the contact term. The axial part b is half of the dipolar principal value of largest size, so an axial tensor has a + 2b along its axis and a − b across it. At g = 2, 28.0 MHz splits a line by 1 mT. Vzz is the electric field gradient's principal value of largest size, and η is |Vxx − Vyy|/|Vzz|. In the methods other than HSE06, b and Vzz are from the principal values whose axes lie nearest to HSE06's. An atom's spin is the net spin, in electrons, of all the space that is nearer to it than to any other atom, so a vacancy's is shared among its neighbours. The parts by angular momentum are those within its PAW sphere, which misses much of a diffuse orbital and can take in some of a neighbour's. Places are in Å from the defect's middle. They and the axes are in the Cartesian frame of the primitive cell below. A small v is a vacancy.", "notes": ["The quadrupole coupling of Li may be somewhat too large. "], "structure_in_HSE06": {"in_words": "One Ge lies on a 4-fold site of Ga, with 4 N at 1.83 to 1.90 Å. One Li lies on a 4-fold site of Ga, with 4 N at 1.92 to 2.33 Å. Those two atoms are 3.08 Å apart.", "atoms_as_element_x_y_z_spin": ["Ge 0.75 1.35 0.07 0.00", "Li -0.75 -1.35 -0.07 0.07", "N -0.78 0.54 -0.54 0.02", "N 2.30 0.46 -0.53 0.00", "N 0.78 3.14 -0.53 0.00", "N 0.77 1.35 1.96 0.00", "N 0.80 -2.38 -0.55 0.07", "N -2.60 -2.44 -0.62 0.77", "N -0.83 -1.42 2.26 0.77"]}, "spin_on_all_atoms_by_element": {"HSE06": {"Ga": -0.04, "Ge": 0.0, "Li": 0.07, "N": 1.97}, "DD-PBE0": {"Ga": -0.03, "Ge": 0.0, "Li": 0.06, "N": 1.97}, "r²SCAN": {"Ga": -0.05, "Ge": 0.0, "Li": 0.05, "N": 2.0}, "PBEsol": {"Ga": 0.0, "Ge": 0.0, "Li": 0.04, "N": 1.95}, "PBEsol on the mesh": {"Ga": 0.01, "Ge": 0.0, "Li": 0.05, "N": 1.94}}, "isotopes": {"⁷Li": {"I": "3/2", "γ/2π_MHz/T": 16.548, "Q_barn": -0.04, "natural_abundance_percent": 92.41, "tests_on_radicals": {"with s-like spin": {"all_electron_a_in_HSE06_MHz": 385, "VASP's_error_percent": {"HSE06": -5, "r²SCAN": -7, "PBEsol": -4}}}}, "⁷³Ge": {"I": "9/2", "γ/2π_MHz/T": -1.49, "Q_barn": -0.19, "natural_abundance_percent": 7.73, "tests_on_radicals": {"with s-like spin": {"all_electron_a_in_HSE06_MHz": -209, "VASP's_error_percent": {"HSE06": -3, "r²SCAN": -4, "PBEsol": 0}}, "with pure p spin": {"all_electron_a_in_HSE06_MHz": -60.2, "VASP's_error_percent": {"HSE06": -12, "r²SCAN": -18, "PBEsol": 1}}, "VASP's_error_in_b_in_HSE06_percent": -1}}, "⁶⁹Ga": {"I": "3/2", "γ/2π_MHz/T": 10.248, "Q_barn": 0.171, "natural_abundance_percent": 60.108, "tests_on_radicals": {"with s-like spin": {"all_electron_a_in_HSE06_MHz": 1783, "VASP's_error_percent": {"HSE06": -1, "r²SCAN": -3, "PBEsol": 0}}, "with pure p spin": {"all_electron_a_in_HSE06_MHz": -310, "VASP's_error_percent": {"HSE06": 22, "r²SCAN": 31, "PBEsol": 5}}, "VASP's_error_in_b_in_HSE06_percent": -2}}, "¹⁴N": {"I": "1", "γ/2π_MHz/T": 3.078, "Q_barn": 0.02044, "natural_abundance_percent": 99.632, "tests_on_radicals": {"with s-like spin": {"all_electron_a_in_HSE06_MHz": 127, "VASP's_error_percent": {"HSE06": 2, "r²SCAN": 13, "PBEsol": 5}}, "with pure p spin": {"all_electron_a_in_HSE06_MHz": 26.2, "VASP's_error_percent": {"HSE06": 6, "r²SCAN": 67, "PBEsol": 22}}, "VASP's_error_in_b_in_HSE06_percent": 3}}}, "about_the_shells": "No symmetry was imposed on the runs. The approximate point group has those of the crystal's operations that keep the nearby atoms within 0.07 Å (0.2 Å in a flexible network, if its bonds match), and the main spins and their couplings within 15%, in HSE06 or on a mesh if one was run. Spins and tensors are averaged over it, since the supercell and its k-point often have less symmetry than the defect. Where they split like nuclei by more than that, the group found is too low. A shell is the nuclei of one element that lie about as far from the defect's middle and whose principal values match within about 5% of the largest, by symmetry or by chance. Its values are their mean, and its place, neighbours and axis are those of one of them. Only the defect's own atoms, those with the most spin and the most strongly coupled are given, and none that lies nearly as close to the defect's image in the next cell. The values are for one frozen structure, whose spin can be gathered on fewer atoms than ESR finds. A real centre that hops or tunnels between like distortions shows their average, and one on another of the host's sites may differ.", "approximate_point_group": "C1", "shells": [{"nucleus": "⁷Li", "count": 1, "role": "the defect's own", "place_Å": "-0.75 -1.35 -0.07", "from_the_nearest_atom_with_the_most_spin_Å": 2.33, "neighbours": "4 N at 1.92 to 2.33 Å", "spin_on_each_atom": {"HSE06": 0.065, "DD-PBE0": 0.061, "r²SCAN": 0.05, "PBEsol": 0.041, "PBEsol on the mesh": 0.048}, "spin_in_its_sphere_in_HSE06": {"p": 0.006}, "isotropic_a_MHz": {"HSE06": -2.64, "DD-PBE0": -4.41, "PBEsol": -4.44, "PBEsol on the mesh": -5.3}, "axial_b_MHz": {"HSE06": -1.57, "DD-PBE0": -1.45, "r²SCAN": -1.26, "PBEsol": -0.84, "PBEsol on the mesh": -0.94}, "principal_values_in_HSE06_MHz": [-5.78, -1.79, -0.34], "axis_of_b_in_HSE06": "-0.45 0.89 -0.04", "quadrupole_coupling_eQVzz/h_MHz": {"HSE06": 0.37, "DD-PBE0": 0.35, "r²SCAN": 0.34, "PBEsol": 0.25, "PBEsol on the mesh": 0.26}, "η_in_HSE06": 0.5}, {"nucleus": "⁷³Ge", "count": 1, "role": "the defect's own", "place_Å": "0.75 1.35 0.07", "from_the_nearest_atom_with_the_most_spin_Å": 3.87, "neighbours": "4 N at 1.83 to 1.90 Å", "spin_on_each_atom": {"HSE06": 0.0, "DD-PBE0": 0.0, "r²SCAN": 0.0, "PBEsol": 0.0, "PBEsol on the mesh": 0.0}, "isotropic_a_MHz": {"HSE06": 0.37, "DD-PBE0": 0.43, "r²SCAN": 0.63, "PBEsol": 0.56, "PBEsol on the mesh": 0.45}, "axial_b_MHz": {"HSE06": -0.04, "DD-PBE0": -0.04, "r²SCAN": -0.04, "PBEsol": -0.04, "PBEsol on the mesh": -0.05}, "principal_values_in_HSE06_MHz": [0.43, 0.39, 0.29], "quadrupole_coupling_eQVzz/h_MHz": {"HSE06": 21.8, "DD-PBE0": 21.5, "r²SCAN": 21.0, "PBEsol": 21.0, "PBEsol on the mesh": 20.8}, "η_in_HSE06": 0.39}, {"nucleus": "⁶⁹Ga", "count": 1, "place_Å": "-4.05 -1.37 0.11", "from_the_nearest_atom_with_the_most_spin_Å": 3.88, "neighbours": "4 N at 1.93 to 1.95 Å", "spin_on_each_atom": {"HSE06": -0.005, "DD-PBE0": -0.004, "r²SCAN": -0.005, "PBEsol": 0.0, "PBEsol on the mesh": 0.0}, "spin_in_its_sphere_in_HSE06": {"s": -0.006, "p": -0.009, "d": 0.01}, "isotropic_a_MHz": {"HSE06": -54.5, "DD-PBE0": -52.4, "r²SCAN": -53.7, "PBEsol": -36.3, "PBEsol on the mesh": -38.2}, "axial_b_MHz": {"HSE06": 1.11, "DD-PBE0": 1.29, "r²SCAN": 1.2, "PBEsol": 1.26, "PBEsol on the mesh": 1.48}, "principal_values_in_HSE06_MHz": [-56.1, -55.1, -52.3], "axis_of_b_in_HSE06": "0.95 -0.30 -0.13", "quadrupole_coupling_eQVzz/h_MHz": {"HSE06": 14.1, "DD-PBE0": 13.4, "r²SCAN": 11.8, "PBEsol": 9.62, "PBEsol on the mesh": 10.4}, "η_in_HSE06": 0.34}, {"nucleus": "⁶⁹Ga", "count": 1, "place_Å": "-2.40 -4.24 0.10", "from_the_nearest_atom_with_the_most_spin_Å": 3.88, "neighbours": "4 N at 1.92 to 1.95 Å", "spin_on_each_atom": {"HSE06": -0.006, "DD-PBE0": -0.006, "r²SCAN": -0.007, "PBEsol": -0.002, "PBEsol on the mesh": -0.002}, "spin_in_its_sphere_in_HSE06": {"s": -0.006, "p": -0.011, "d": 0.009}, "isotropic_a_MHz": {"HSE06": -52.5, "DD-PBE0": -50.4, "r²SCAN": -51.8, "PBEsol": -36.2, "PBEsol on the mesh": -37.6}, "axial_b_MHz": {"HSE06": 0.69, "DD-PBE0": 0.88, "r²SCAN": 0.99, "PBEsol": 1.07, "PBEsol on the mesh": 1.21}, "principal_values_in_HSE06_MHz": [-53.4, -52.9, -51.1], "axis_of_b_in_HSE06": "0.45 0.89 0.09", "quadrupole_coupling_eQVzz/h_MHz": {"HSE06": 13.6, "DD-PBE0": 12.9, "r²SCAN": 11.4, "PBEsol": 9.17, "PBEsol on the mesh": 9.64}, "η_in_HSE06": 0.56}, {"nucleus": "⁶⁹Ga", "count": 1, "place_Å": "-0.84 0.48 2.67", "from_the_nearest_atom_with_the_most_spin_Å": 1.94, "neighbours": "4 N at 1.92 to 1.96 Å", "spin_on_each_atom": {"HSE06": -0.006, "DD-PBE0": -0.005, "r²SCAN": -0.006, "PBEsol": -0.001, "PBEsol on the mesh": -0.001}, "spin_in_its_sphere_in_HSE06": {"s": -0.006, "p": -0.01, "d": 0.009}, "isotropic_a_MHz": {"HSE06": -51.8, "DD-PBE0": -49.3, "r²SCAN": -51.0, "PBEsol": -36.0, "PBEsol on the mesh": -37.2}, "axial_b_MHz": {"HSE06": 0.51, "DD-PBE0": 0.66, "r²SCAN": 0.61, "PBEsol": 0.76, "PBEsol on the mesh": 0.85}, "principal_values_in_HSE06_MHz": [-52.7, -51.8, -50.7], "quadrupole_coupling_eQVzz/h_MHz": {"HSE06": -13.2, "DD-PBE0": -13.1, "r²SCAN": -12.7, "PBEsol": -12.4, "PBEsol on the mesh": -12.4}, "η_in_HSE06": 0.69}, {"nucleus": "⁶⁹Ga", "count": 1, "place_Å": "-2.47 -2.37 2.69", "from_the_nearest_atom_with_the_most_spin_Å": 1.95, "neighbours": "4 N at 1.93 to 1.95 Å", "spin_on_each_atom": {"HSE06": -0.005, "DD-PBE0": -0.004, "r²SCAN": -0.006, "PBEsol": -0.001, "PBEsol on the mesh": -0.001}, "spin_in_its_sphere_in_HSE06": {"s": -0.006, "p": -0.009, "d": 0.009}, "isotropic_a_MHz": {"HSE06": -50.3, "DD-PBE0": -48.2, "r²SCAN": -49.6, "PBEsol": -36.0, "PBEsol on the mesh": -36.7}, "axial_b_MHz": {"HSE06": -0.65, "DD-PBE0": -0.76, "r²SCAN": -0.6, "PBEsol": -0.97, "PBEsol on the mesh": -1.04}, "principal_values_in_HSE06_MHz": [-51.6, -50.3, -49.0], "quadrupole_coupling_eQVzz/h_MHz": {"HSE06": 14.8, "DD-PBE0": 14.2, "r²SCAN": 13.1, "PBEsol": 11.0, "PBEsol on the mesh": 11.6}, "η_in_HSE06": 0.22}, {"nucleus": "¹⁴N", "count": 1, "role": "the one with the most spin in HSE06", "place_Å": "-0.83 -1.42 2.26", "neighbours": "3 Ga at 1.94 to 1.95 Å and 1 Li at 2.33 Å", "spin_on_each_atom": {"HSE06": 0.769, "DD-PBE0": 0.727, "r²SCAN": 0.67, "PBEsol": 0.495, "PBEsol on the mesh": 0.538}, "spin_in_its_sphere_in_HSE06": {"s": 0.02, "p": 0.508}, "isotropic_a_MHz": {"HSE06": 13.5, "DD-PBE0": 12.0, "r²SCAN": 22.9, "PBEsol": 7.58, "PBEsol on the mesh": 8.14}, "core's_part_of_a_in_HSE06_MHz": -18.1, "axial_b_MHz": {"HSE06": 17.7, "DD-PBE0": 16.8, "r²SCAN": 15.6, "PBEsol": 10.7, "PBEsol on the mesh": 11.9}, "principal_values_in_HSE06_MHz": [49.0, -4.44, -3.94], "axis_of_b_in_HSE06": "-0.03 0.01 1.00", "quadrupole_coupling_eQVzz/h_MHz": {"HSE06": 4.34, "DD-PBE0": 3.97, "r²SCAN": 3.35, "PBEsol": 1.58, "PBEsol on the mesh": 2.05}, "η_in_HSE06": 0.03}, {"nucleus": "¹⁴N", "count": 1, "place_Å": "-2.60 -2.44 -0.62", "from_the_nearest_atom_with_the_most_spin_Å": 3.54, "neighbours": "3 Ga at 1.95 to 1.96 Å and 1 Li at 2.22 Å", "spin_on_each_atom": {"HSE06": 0.765, "DD-PBE0": 0.72, "r²SCAN": 0.65, "PBEsol": 0.466, "PBEsol on the mesh": 0.508}, "spin_in_its_sphere_in_HSE06": {"s": 0.019, "p": 0.506}, "isotropic_a_MHz": {"HSE06": 12.6, "DD-PBE0": 11.2, "r²SCAN": 21.5, "PBEsol": 6.44, "PBEsol on the mesh": 7.03}, "core's_part_of_a_in_HSE06_MHz": -18.0, "axial_b_MHz": {"HSE06": 17.7, "DD-PBE0": 16.8, "r²SCAN": 15.3, "PBEsol": 10.2, "PBEsol on the mesh": 11.3}, "principal_values_in_HSE06_MHz": [48.1, -5.27, -4.94], "axis_of_b_in_HSE06": "0.84 0.45 0.30", "quadrupole_coupling_eQVzz/h_MHz": {"HSE06": 4.44, "DD-PBE0": 4.05, "r²SCAN": 3.31, "PBEsol": 1.47, "PBEsol on the mesh": 1.92}, "η_in_HSE06": 0.03}], "agreement_between_methods": {"about": "Each is against HSE06. The overlap is 1 − Σ|s − s′|/Σ(|s| + |s′|) over all atoms, and is 1 where their spins are the same. The counts and the mean are over the shells above that have a principal value of 5 MHz or more in HSE06, and the mean is of the changes' sizes, in the principal value whose axis lies nearest to that of HSE06's largest.", "DD-PBE0": {"overlap_of_the_atoms'_spins": 0.96, "shells_with_the_same_sign_of_a": "7 of 7", "same_strongest_shell": true, "mean_change_in_the_largest_principal_value_percent": 8}, "r²SCAN": {"overlap_of_the_atoms'_spins": 0.89, "shells_with_the_same_sign_of_a": "6 of 6", "same_strongest_shell": true, "mean_change_in_the_largest_principal_value_percent": 4}, "PBEsol": {"overlap_of_the_atoms'_spins": 0.71, "shells_with_the_same_sign_of_a": "7 of 7", "same_strongest_shell": true, "mean_change_in_the_largest_principal_value_percent": 30}}, "host_crystal": {"space_group": "P6_3mc", "primitive_cell_Å": ["3.1839 0.0000 0.0000", "-1.5920 2.7574 0.0000", "0.0000 0.0000 5.1846"], "supercell_matrix": [[3, -1, 1], [-2, -3, 2], [1, -2, -2]], "nearest_image_Å": 12.6}, "run_times": ["a rough start in PBEsol or PBEsol+U, an HSE06 relaxation, and the couplings in HSE06 and then in the three other methods, and in PBEsol on a mesh, in VASP (156 atoms): 7,238 s on 32 vCPUs (AMD EPYC)."]}